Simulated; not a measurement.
{"formula": "Ca4Fe9O17", "space_group": "P1", "property": "orbital make-up of the electronic states", "method": {"name": "r²SCAN+U (U = 2.5 eV on Fe), with Löwdin's projections of the states", "program": "our DFT code", "known_error": "In our tests on eleven compounds of Cr to Ni, VASP's U, which acts on other orbitals than our DFT code's, gave the d states 1 to 9 points more of the valence edge, in one made the lowest empty state another band's, and moved the d states' centre up by up to 0.4 eV and the anion's p down by up to 0.6 in the five where those were compared, while another choice of orbitals often changes a share by 10 to 60% of itself."}, "notes": ["Our DFT code projects the states on free atoms' orbitals, made orthogonal by Löwdin's method, and our own script averages over energy, so counts and shares are approximate.", "A shell's centre is the mean energy of the middle 80% of its filled states, over all its element's atoms, and its marks are the means around their 10% and 90% points. Its count includes its share of the bonds, so a formally empty shell has one too.", "What a shell has below the lowest energy that is counted, as in the 2s bands of N, O and F, is left out, so its count can be short.", "Energies are from the valence-band top, and states are counted down to −12 eV. A shell may have gaps between its marks, so its centre is a mean and needn't be a level. Weight in a distant band can pull a mark far out, and the centre too.", "The U lowers the filled states of the shell that it acts on and raises the empty ones, so these figures depend on its size.", "The shares of the highest filled and the lowest empty state are means over any states that are degenerate with them. Those within 0.3 eV can differ, since a flatter band nearby can outweigh that state.", "The rest of the states lies in shells that aren't named, such as most elements' outer s, or in no orbital, as between the atoms. Most metals' empty p shells aren't projected on, so their neighbours' counts and shares take in part of that weight.", "The empty d shell of Ca is projected on for the shares, and not for the counts.", "The d shell of Ca is wide enough to take in part of the neighbours' states, so its weight in the filled states can be too high.", "The remaining notes are on the crystal's structure and ground state.", "In our tests on oxides, the gap in r²SCAN with a U missed measured ones by 0.5 eV on average, and was about as often too wide as too narrow.", "r²SCAN+U can choose the wrong magnetic order, or give one to a crystal that really has none.", "With a U, an order of the d orbitals can distort a crystal far more than it really does."], "caution": "The crystal's structure or ground state is in some doubt; see the notes after the results.", "structure": {"cell": {"a": 6.036, "b": 6.038, "c": 11.392, "alpha": 82.4, "beta": 89.9, "gamma": 60.07}, "sites": [["Ca", "1a", 0, 0, 0], ["Ca", "1a", 0.0794, 0.8406, 0.4937], ["Ca", "1a", 0.3329, 0.331, 0.0071], ["Ca", "1a", 0.7455, 0.5092, 0.4846], ["Fe", "1a", 0.0385, 0.2578, 0.2459], ["Fe", "1a", 0.2862, 0.9203, 0.7462], ["Fe", "1a", 0.2927, 0.4219, 0.7382], ["Fe", "1a", 0.3723, 0.5841, 0.2467], ["Fe", "1a", 0.4103, 0.179, 0.4743], ["Fe", "1a", 0.6654, 0.6634, 0.0179], ["Fe", "1a", 0.7038, 0.9209, 0.2451], ["Fe", "1a", 0.791, 0.92, 0.7468], ["Fe", "1a", 0.7944, 0.4182, 0.7546], ["O", "1a", 0.0118, 0.9491, 0.2449], ["O", "1a", 0.1153, 0.186, 0.4231], ["O", "1a", 0.1334, 0.7206, 0.8405], ["O", "1a", 0.1475, 0.2138, 0.8414], ["O", "1a", 0.3681, 0.2342, 0.2232], ["O", "1a", 0.3803, 0.6508, 0.0716], ["O", "1a", 0.3917, 0.4931, 0.4217], ["O", "1a", 0.4425, 0.1172, 0.6479], ["O", "1a", 0.4417, 0.6257, 0.6518], ["O", "1a", 0.6364, 0.2287, 0.841], ["O", "1a", 0.6376, 0.7239, 0.8447], ["O", "1a", 0.6866, 0.9316, 0.069], ["O", "1a", 0.7005, 0.9065, 0.4246], ["O", "1a", 0.7276, 0.5809, 0.2706], ["O", "1a", 0.9342, 0.1198, 0.6529], ["O", "1a", 0.9456, 0.6111, 0.6527], ["O", "1a", 0.9621, 0.3521, 0.0687]], "relaxed_in": "r²SCAN+U (U = 2.5 eV on Fe)", "starting_structure": "a calculated one from the Materials Project"}, "values": {"filled_shells": {"Fe 3d": {"electrons_per_atom": 5.7, "centre_eV": -6.77, "lower_mark_eV": -8.6, "upper_mark_eV": -2.8}, "O 2p": {"electrons_per_atom": 5.2, "centre_eV": -4.25, "lower_mark_eV": -6.9, "upper_mark_eV": -2.3}}, "shares_within_0.3_eV_of_the_valence_band_top_percent": {"Fe 3d": 86, "O 2p": 10, "the rest": 3}, "shares_within_0.3_eV_of_the_conduction_band_bottom_percent": {"Fe 3d": 90, "O 2p": 7, "Ca 3d": 1, "the rest": 2}, "shares_of_the_highest_filled_state_percent": {"Fe 3d": 84, "O 2p": 12, "the rest": 3}, "shares_of_the_lowest_empty_state_percent": {"Fe 3d": 93, "O 2p": 4, "Ca 3d": 1, "the rest": 2}}, "ground_state": {"method": "r²SCAN+U", "program": "our DFT code", "energy_above_hull_meV_per_atom": 13, "magnetic_order": "antiferromagnetic", "kind_of_order_is_decided_in_this_method": false}, "notes_on_the_results": {"notes": ["The remaining notes are on the crystal's structure and ground state.", "The crystal's relaxation began in space group C2 with 30 atoms in the primitive cell, and didn't keep that symmetry.", "The magnetic order is undecided, since the lowest states are too close to rank with confidence.", "The electrons with a U may settle in several states, and this is the lowest that a search found in this cell."]}, "run_times": {"this_property": ["Our DFT code, r²SCAN+U single point with density of states, 2 runs (60 atoms, 45 k-points, 300-point k-mesh for the density of states, spin-polarised): 36 to 42 min each on 16 vCPUs (AMD EPYC).", "Of these, the runs added for the analysis of the shells (methods run: r²SCAN+U) used 9.6 vCPU-hours.", "Of these, the runs added for the analysis of the band edges (methods run: r²SCAN+U) used 11 vCPU-hours.", "A calculation may also rest on runs that weren't added for it."]}}